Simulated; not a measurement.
{"formula": "Sr2Rh12Ge7", "space_group": "P-6", "property": "orbital make-up of the electronic states", "method": {"name": "r²SCAN, with Löwdin's projections of the states", "program": "our DFT code", "known_error": "In our tests on 61 crystals, our DFT code and VASP agreed within 0.05 eV on a centre and 1 point on a share nine times in ten, but another choice of orbitals often changes a share by 10 to 60% of itself, and typically moves a centre by 0.1 eV, or by 0.3 for an early metal's d and 0.7 for a metal's p."}, "notes": ["Our DFT code projects the states on free atoms' orbitals, made orthogonal by Löwdin's method, and our own script averages over energy, so counts and shares are approximate.", "A shell's centre is the mean energy of the middle 80% of its filled states, over all its element's atoms, and its marks are the means around their 10% and 90% points. Its count includes its share of the bonds, so a formally empty shell has one too.", "Energies are from the Fermi level, and states are counted down to −12 eV, or −17 for Ge 4s and Ge 4p. A shell may have gaps between its marks, so its centre is a mean and needn't be a level. Weight in a distant band can pull a mark far out, and the centre too.", "Densities of states are of both spins, and are converged to about 5%, except beside narrow peaks and in dips. Those at the Fermi level are averaged over about 0.1 eV, so beside a steep edge they take in its tail.", "The rest of the states lies in shells that aren't named, such as most elements' outer s, or in no orbital, as between the atoms. Most metals' empty p shells aren't projected on, so their neighbours' counts and shares take in part of that weight.", "The empty d shell of Sr is projected on for the shares, and not for the counts.", "The d shell of Sr is wide enough to take in part of the neighbours' states, so its weight at the Fermi level can be too high."], "values": {"filled_shells": {"Rh 4d": {"electrons_per_atom": 8.4, "centre_eV": -2.55, "lower_mark_eV": -4.8, "upper_mark_eV": -0.9}, "Ge 4s": {"electrons_per_atom": 1.4, "centre_eV": -9.44, "lower_mark_eV": -10.3, "upper_mark_eV": -4.9}, "Ge 4p": {"electrons_per_atom": 2.7, "centre_eV": -3.9, "lower_mark_eV": -5.6, "upper_mark_eV": -1.2}}, "states_at_the_fermi_level_per_eV_per_atom": 0.49, "mean_states_per_eV_per_atom_in_ranges_from_the_fermi_level": {"−1.5 to 0 eV": 1.0, "−0.3 to 0 eV": 0.46, "0 to 0.3 eV": 0.47, "0 to 1.5 eV": 0.44}, "shares_at_the_fermi_level_percent": {"Rh 4d": 71, "Ge 4p": 17, "Sr 4d": 4, "Ge 4s": 3, "the rest": 6}, "states_at_the_fermi_level_per_eV_per_atom_of_its_element": {"Sr 4d": 0.2, "Rh 4d": 0.61, "Ge 4s": 0.038, "Ge 4p": 0.25}}, "structure": {"cell": {"a": 9.898, "c": 3.954}, "sites": [["Sr", "1a", 0, 0, 0], ["Sr", "1d", "1/3", "2/3", 0.5], ["Rh", "3j", 0.1064, 0.3926, 0], ["Rh", "3j", 0.3915, 0.2098, 0], ["Rh", "3k", 0.0492, 0.7684, 0.5], ["Rh", "3k", 0.5443, 0.1099, 0.5], ["Ge", "1e", "2/3", "1/3", 0], ["Ge", "3j", 0.0644, 0.618, 0], ["Ge", "3k", 0.2695, 0.0414, 0.5]], "relaxed_in": "r²SCAN", "starting_structure": "a calculated one from the Alexandria database"}, "ground_state": {"method": "r²SCAN", "program": "our DFT code", "energy_above_hull_meV_per_atom": 0, "magnetic_order": "none"}, "notes_on_the_results": {"notes": ["Within 1.5 eV of the Fermi level the density of states, per eV and atom and averaged over about 0.1 eV, is highest (1.55) at −1.30 eV. Within 1.5 eV of the Fermi level it is lowest (0.23) at the upper end of that range."]}, "run_times": {"this_property": ["Our DFT code, r²SCAN single point with density of states, 2 runs (21 atoms, 144 k-points, 1,088-point k-mesh for the density of states): 75 to 94 s each on 16 vCPUs (AMD EPYC).", "Of these, the runs added for the analysis of the shells (methods run: r²SCAN) used 20 vCPU-minutes.", "Of these, the runs added for the analysis of the Fermi level (methods run: r²SCAN) used 25 vCPU-minutes.", "A calculation may also rest on runs that weren't added for it."]}}